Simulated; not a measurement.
{"formula": "BaCaAlF7", "space_group": "P2/c", "property": "lattice thermal conductivity", "of": {"temperature_K": 600}, "method": {"name": "the phonons' Boltzmann equation with three-phonon, four-phonon and isotope scattering, and wave-like tunnelling between branches, on forces from r²SCAN", "program": "The DFT code, phono3py 4.13 and FourPhonon 1.3, with our own scripts for the force constants", "known_error": "In our tests near 300 K, some in PBEsol, crystals that were too anharmonic for this method or had imaginary modes came out at 0.3 to 4 times the measured value."}, "notes": ["An element's sites are numbered in the order in which the structure lists them.", "Wavevectors q are in the reciprocal axes of the conventional cell.", "The remaining notes are on the crystal's structure and ground state.", "The gap of a halide in r²SCAN is typically 25 to 35% too narrow, by our tests."], "caution": "Some of these results are doubtful; see the notes after them.", "values": {"conductivity_W_per_m_K": null}, "structure": {"cell": {"a": 5.349, "b": 5.366, "c": 19.323, "beta": 103.73}, "sites": [["Ba", "4g", 0.1822, 0.2389, 0.4325], ["Ca", "2e", 0, 0.6784, 0.25], ["Ca", "2f", 0.5, 0.2051, 0.25], ["Al", "4g", 0.3183, 0.226, 0.6195], ["F", "4g", 0.0041, 0.282, 0.5606], ["F", "4g", 0.1581, 0.0304, 0.6756], ["F", "4g", 0.224, 0.3612, 0.3079], ["F", "4g", 0.2619, 0.4848, 0.674], ["F", "4g", 0.3398, 0.0464, 0.0658], ["F", "4g", 0.3838, 0.8604, 0.3188], ["F", "4g", 0.4639, 0.4076, 0.5641]], "relaxed_in": "r²SCAN", "starting_structure": "a measured one from the Crystallography Open Database"}, "ground_state": {"method": "r²SCAN", "program": "dft", "energy_above_hull_meV_per_atom": 0, "magnetic_order": "none"}, "notes_on_the_results": {"notes": ["The conductivity isn't settled, since at 600 K the calculated widths of its phonons are on average 8.3% of their frequencies, and we trust this perturbation theory only up to 8%. The fitted force constants give no imaginary phonon.", "The solution itself came to 1.02 W/(m K), as a mean over directions. That and the figures below may be far off, and count as no values. In our tests, crystals that were too anharmonic mostly came out at 0.4 to 0.9 times their measured conductivities, but CuI at 4 times. The force constants were fitted to the forces in 70 randomly displaced supercells, with Born charges found by perturbation theory with r²SCAN.", "By direction, the solution came to 1.07 W/(m K) along a, 1.01 along b and 1.00 along c, and its principal values are 0.98, 1.01 and 1.08. The lowest lies 16° from the normal to a and b.", "The heat capacity is 2.92 MJ/(m³ K). In displacements as large as classical thermal motion's, the cubic forces are 25% of the harmonic ones. The strongest bonds set that figure, which says little of a loosely held atom. Over all the modes, most of which carry little heat, the phonons' widths are on average 8.3% of their frequencies. Four-phonon collisions make 20% of the scattering of those that carry the heat.", "Half of the heat is carried by phonons below 47 cm⁻¹, and nine tenths below 236, in a spectrum that reaches 684 and whose widest gap runs from 448 to 533. Half is carried by free paths of over 5.8 nm, in modes that hold 0.50% of the heat capacity. Half is carried by phonons that are faster than 2.3 km/s, and half by those that live longer than 2.2 ps. These medians follow whichever modes still carry the heat, so more scattering can raise them.", "By frequency, in steps of 50 cm⁻¹ from zero, the shares of the heat are 56, 25, 6, 2, 2, 1, 1, 2 and 1%, with 4% above 450. By branch, counted from the lowest at each wavevector, the first 6 carry 22, 18, 12, 5, 12 and 3%, and the other 114 together 28%.", "These are the 8 modes with the largest shares of the heat on this mesh of 147 wavevectors, each with its number of equivalent wavevectors, its frequency, speed and lifetime, and their joint share: branch 5 at q = (0, 0, 1/3), ×2, 35 cm⁻¹, 5.7 km/s, 5.5 ps, 4.9%; branch 1 at q = (1/7, 0, 0), ×2, 24 cm⁻¹, 2.9 km/s, 8.9 ps, 3.2%; branch 2 at q = (0, 0, 1/3), ×2, 14 cm⁻¹, 2.3 km/s, 20 ps, 2.9%; branch 3 at q = (0, 1/7, 0), ×2, 42 cm⁻¹, 4.1 km/s, 3.6 ps, 2.8%; branch 2 at q = (0, 1/7, 1/3), ×4, 32 cm⁻¹, 2.8 km/s, 4.4 ps, 2.5%; branch 1 at q = (0, 1/7, 1/3), ×4, 30 cm⁻¹, 2.9 km/s, 4.0 ps, 2.4%; branch 5 at q = (1/7, 0, −1/3), ×2, 48 cm⁻¹, 4.1 km/s, 3.1 ps, 2.4%; branch 1 at q = (0, 1/7, 0), ×2, 22 cm⁻¹, 2.5 km/s, 8.1 ps, 2.3%. The modes nearest Γ also stand for the longer waves that the mesh misses, so their shares, and those of the lowest frequencies, depend on the mesh. The four-phonon rates are sampled at random, so the lifetime and share of a mode that is scattered mostly that way can be far off.", "It would be 14% higher without four-phonon scattering, the same with one isotope of each element, and the same by relaxation times, which treat every collision as resisting the flow. Tunnelling between modes gives 52% of it, or 0.53 W/(m K), which is left out of the shares of the heat above. Our own correction for the longest sound waves, which phono3py's mesh samples poorly, gives 8% of the conductivity. In grains of 100 nm, whose walls scatter every phonon, it is 0.97 W/(m K), or 95% as much. Of the heat in those grains, tunnelling aside, half is carried below 49 cm⁻¹ and nine tenths below 269, and the lowest three branches carry 49%. With the bulk crystal's tunnelling, the conductivity within such a grain is 1.03 W/(m K) along a, 0.97 along b and 0.94 along c. Tunnelling isn't calculated again for the mean values without four-phonon scattering, with one isotope of each element and in grains, but is held at 0.53 W/(m K).", "By the fitted force constants, the lowest optical mode at Γ is 42 cm⁻¹, moving the atoms mostly along b, with 52% of its kinetic energy on F (11% on F6), 20% on Ca and 19% on Ba; and the lowest mode of the waves that double the cell, at q = (0, 0, 1/2), is 19 cm⁻¹, with 45% of its kinetic energy on F, 33% on Ba and 13% on Ca. Under 40 cm⁻¹ the fit can be off by tens of cm⁻¹, and can hide a weak instability.", "At 600 K its phonons are strongly damped. Heat then also shifts their frequencies, which is left out, and can change the value by a third or more.", "A separate calculation of its harmonic spectrum, by frozen waves, found no imaginary mode at its own wavevectors."]}, "run_times": {"this_property": ["Drawing of randomly displaced supercells: 5 s on 4 vCPUs (Intel Xeon).", "r²SCAN single point, 5 runs: from 42 s (200 atoms, 1 k-point) to 2.0 min (200 atoms, 4 k-points) on 4 vCPUs (Intel Xeon), summing to 5.8 min.", "r²SCAN single point, 65 runs: from 9 s (120 atoms, 2 k-points) to 51 s (200 atoms, 3 k-points) on 16 vCPUs, summing to 24 min.", "r²SCAN single point, 4 runs: from 3 s (200 atoms, 2 k-points) to 4 s (200 atoms, 3 k-points) on one H100 GPU, summing to 13 s.", "r²SCAN DFPT permittivity and Born charges with their ground state (40 atoms, 18 k-points, further k-points of its own for the field's response): 49 s on 16 vCPUs (AMD EPYC).", "phono3py and FourPhonon, phonon Boltzmann transport with three-phonon scattering and randomly sampled four-phonon processes, after a fit of force constants to given forces (40 atoms, 147 three-phonon q-points): 24 min on 16 vCPUs (AMD EPYC).", "Together these used 13 vCPU-hours and 13 s of an H100."]}}